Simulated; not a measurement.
{"formula": "In3SbTe2", "space_group": "I4/mmm", "property": "orbital make-up of the electronic states", "method": {"name": "r²SCAN+rVV10, with Löwdin's projections of the states", "program": "our DFT code", "known_error": "In our tests on 61 crystals, our DFT code and VASP agreed within 0.05 eV on a centre and 1 point on a share nine times in ten, but another choice of orbitals often changes a share by 10 to 60% of itself, and typically moves a centre by 0.1 eV, or by 0.3 for an early metal's d and 0.7 for a metal's p."}, "notes": ["Our DFT code projects the states on free atoms' orbitals, made orthogonal by Löwdin's method, and our own script averages over energy, so counts and shares are approximate.", "A shell's centre is the mean energy of the middle 80% of its filled states, over all its element's atoms, and its marks are the means around their 10% and 90% points. Its count includes its share of the bonds, so a formally empty shell has one too.", "Energies are from the Fermi level, and states are counted down to −17 eV. A shell may have gaps between its marks, so its centre is a mean and needn't be a level. Weight in a distant band can pull a mark far out, and the centre too.", "Densities of states are of both spins, and are converged to about 5%, except beside narrow peaks and in dips. Those at the Fermi level are averaged over about 0.1 eV, so beside a steep edge they take in its tail.", "The rest of the states lies in shells that aren't named, such as most elements' outer s, or in no orbital, as between the atoms.", "These states are calculated without spin–orbit coupling, which would split In 5p, Sb 5p and Te 5p."], "caution": "The crystal's structure or ground state is in some doubt; see the notes after the results.", "structure": {"cell": {"a": 4.33, "c": 18.442}, "sites": [["In", "2a", 0, 0, 0], ["In", "4e", 0, 0, 0.3382], ["Sb", "2b", 0, 0, 0.5], ["Te", "4e", 0, 0, 0.1707]], "relaxed_in": "r²SCAN+rVV10", "starting_structure": "a calculated one from the Alexandria database"}, "values": {"filled_shells": {"In 5s": {"electrons_per_atom": 1.4, "centre_eV": -5.02, "lower_mark_eV": -8.9, "upper_mark_eV": -1.0}, "In 5p": {"electrons_per_atom": 1.6, "centre_eV": null, "lower_mark_eV": null, "upper_mark_eV": -1.1}, "Sb 5s": {"electrons_per_atom": 1.6, "centre_eV": -9.16, "lower_mark_eV": -10.3, "upper_mark_eV": -4.3}, "Sb 5p": {"electrons_per_atom": 3.4, "centre_eV": -2.74, "lower_mark_eV": -6.0, "upper_mark_eV": -0.7}, "Te 5s": {"electrons_per_atom": 1.7, "centre_eV": -11.61, "lower_mark_eV": -12.6, "upper_mark_eV": -7.3}, "Te 5p": {"electrons_per_atom": 4.3, "centre_eV": -3.26, "lower_mark_eV": -6.2, "upper_mark_eV": -1.3}}, "states_at_the_fermi_level_per_eV_per_atom": 0.29, "mean_states_per_eV_per_atom_in_ranges_from_the_fermi_level": {"−1.5 to 0 eV": 0.4, "−0.3 to 0 eV": 0.29, "0 to 0.3 eV": 0.35, "0 to 1.5 eV": 0.37}, "shares_at_the_fermi_level_percent": {"In 5s": 32, "In 5p": 26, "Te 5p": 21, "Sb 5p": 15, "Te 5s": 2, "Sb 5s": 1, "the rest": 3}, "states_at_the_fermi_level_per_eV_per_atom_of_its_element": {"In 5s": 0.19, "In 5p": 0.15, "Sb 5s": 0.02, "Sb 5p": 0.26, "Te 5s": 0.02, "Te 5p": 0.19}}, "ground_state": {"method": "r²SCAN+rVV10", "program": "our DFT code", "energy_above_hull_meV_per_atom": 51, "magnetic_order": "none"}, "notes_on_the_results": {"notes": ["Part of In 5p lies far down, among the s bands, which pull its lower mark down to −11.6 eV, and can pull its centre too, which comes out at −4.68 eV, so neither is given as a value.", "Within 1.5 eV of the Fermi level the density of states, per eV and atom and averaged over about 0.1 eV, is highest (0.60) at −1.15 eV. Within 1.5 eV of the Fermi level it is lowest (0.29) at −0.20 eV.", "The remaining notes are on the crystal's structure and ground state.", "Another structure of this formula, one from the Materials Project in space group Immm, lies 7 meV per atom below the crystal."]}, "run_times": {"this_property": ["Our DFT code, r²SCAN+rVV10 single point with density of states (6 atoms, 9×9×9 k-mesh, 16×16×16 k-mesh for the density of states): 23 s on 16 vCPUs (AMD EPYC)."]}}